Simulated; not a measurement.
{"formula": "C16H10Cl4O6Zn", "space_group": "P-1", "property": "point defect", "of": {"defect": "C vacancy", "site": ["C", "2i", 0.2638, 0.6295, 0.5104]}, "method": {"name": "r²SCAN+rVV10 supercell at one k-point, searched from several starting structures in PBEsol, corrected for its size, and set against HSE06's band edges", "program": "VASP 6.6.1, with our DFT code for the band edges and the permittivity, and pydefect 0.10.1 for the correction"}, "notes": ["Only the nearest neighbours are listed, so longer bonds may be left out.", "The remaining notes are on the crystal's structure and ground state.", "The gap in r²SCAN+rVV10 is typically 20 to 30% too narrow, by our tests."], "caution": "Some of these results are doubtful; see the notes after them.", "structure": {"cell": {"a": 4.666, "b": 10.249, "c": 18.537, "alpha": 80.19, "beta": 90.49, "gamma": 83.2}, "sites": [["Zn", "2i", 0.1704, 0.0373, 0.4127], ["H", "2i", 0.1682, 0.6113, 0.9017], ["H", "2i", 0.1877, 0.6021, 0.4598], ["H", "2i", 0.2365, 0.3355, 0.2662], ["H", "2i", 0.3412, 0.063, 0.0252], ["H", "2i", 0.3099, 0.3247, 0.8016], ["H", "2i", 0.39, 0.7678, 0.8109], ["H", "2i", 0.3754, 0.0814, 0.2372], ["H", "2i", 0.425, 0.9129, 0.2777], ["H", "2i", 0.4993, 0.6251, 0.5091], ["H", "2i", 0.4541, 0.3063, 0.3895], ["C", "2i", 0.0532, 0.0107, 0.112], ["C", "2i", 0.1039, 0.7172, 0.8974], ["C", "2i", 0.1007, 0.2354, 0.0567], ["C", "2i", 0.1392, 0.7733, 0.5099], ["C", "2i", 0.1555, 0.9438, 0.8411], ["C", "2i", 0.1811, 0.0994, 0.0611], ["C", "2i", 0.2299, 0.8069, 0.8461], ["C", "2i", 0.2426, 0.4218, 0.6897], ["C", "2i", 0.2638, 0.6295, 0.5104], ["C", "2i", 0.3016, 0.5265, 0.635], ["C", "2i", 0.3, 0.97, 0.6756], ["C", "2i", 0.3593, 0.4063, 0.7601], ["C", "2i", 0.3881, 0.4017, 0.2784], ["C", "2i", 0.4596, 0.0014, 0.7411], ["C", "2i", 0.4562, 0.5042, 0.2248], ["C", "2i", 0.489, 0.6138, 0.6517], ["O", "2i", 0.0304, 0.9717, 0.6787], ["O", "2i", 0.0623, 0.2019, 0.4479], ["O", "2i", 0.1734, 0.5353, 0.5678], ["O", "2i", 0.2517, 0.8564, 0.4645], ["O", "2i", 0.2729, 0.0394, 0.795], ["O", "2i", 0.435, 0.9455, 0.6197], ["Cl", "2i", 0.0276, 0.3059, 0.669], ["Cl", "2i", 0.1517, 0.8416, 0.1178], ["Cl", "2i", 0.2622, 0.3445, 0.9925], ["Cl", "2i", 0.3036, 0.5222, 0.1378]], "relaxed_in": "r²SCAN+rVV10", "starting_structure": "a measured one from the Crystallography Open Database"}, "values": {"stable_charges": null, "transition_levels": null, "formation_energy_with_fermi_level_at_valence_band_top_eV": null, "formation_energy_with_fermi_level_in_mid_gap_eV": null}, "ground_state": {"method": "r²SCAN+rVV10", "program": "our DFT code", "energy_above_hull_meV_per_atom": 284, "magnetic_order": "none"}, "notes_on_the_results": {"notes": ["Charges from +2 to −2 were calculated, in a supercell of 148 atoms whose images lie 9.3 Å apart. There, at one mean-value k-point, away from Γ, VASP relaxed 17 defect structures with PBEsol, and then, with r²SCAN+rVV10, the best at each charge that the defect held. A relaxation stops, often at its first step in the second functional, once it is predicted to gain under 4 meV more in the first or 8 meV in the second, and that gain is counted. One that runs out of steps may have up to 50 meV left. The size correction (after Kumagai and Oba) uses a static permittivity of 3.1 to 3.9 by axis. Of three sites it is on the one that is lowest at a charge of 0, by 0.85 and 3.20 eV in PBEsol. Its other charges were started only there, and on another site its levels may differ. Of the 16 sites that C has, only three were calculated.", "The band edges are HSE06's, by our DFT code, 4.3 eV apart. Aligned by the mean electrostatic potential, HSE06's valence-band top lies 0.43 eV below r²SCAN+rVV10's, and its conduction-band bottom 0.44 eV above r²SCAN+rVV10's, whose gap is 3.42 eV with the supercell's settings. Unless it is said below, a deep level stays put while those edges move, so its depth changes by that edge's shift.", "The defect's levels aren't settled, since at a charge of −1 a run didn't finish or didn't settle.", "The study goes on without counting those runs of the defect, so none of the numbers below is settled. As the Fermi level rises through the gap, the defect's charge goes from 0 to −1. (0/−1) lies 3.69 eV above the valence-band top and 0.59 eV below the conduction-band bottom.", "At a charge of 0, one H atom nearby moves 1.5 Å, into the empty site, and then has 1 O at 0.97 Å, while one other H atom moves 1.2 Å, and 4 atoms have between them formed 1 H–O bond of 0.97 Å and 1 C–H bond of 1.11 Å. At a charge of −1, with one unpaired electron and 59% of the atoms' spin on one C and one O, one H atom nearby moves 1.7 Å, into the empty site, and then has 1 O at 1.08 Å, while one other H atom moves 1.6 Å, and 4 atoms have between them formed 1 H–O bond of 1.08 Å and 1 C–H bond of 1.10 Å.", "Formation energy, not settled: −0.09 eV with the Fermi level in mid-gap (−0.09 eV at the valence-band top and −0.68 eV at the conduction-band bottom), with a chemical potential, counted from the element at 0 K, of 0.00 eV for C, in equilibrium with elemental C, solid (H₃O)Cl from the Materials Project and solid (H₃O)Cl·2H₂O from the Materials Project. By these energies the crystal can't form from Cl₂, H₂ and O₂ at 1000 K and 1 bar (−1.20 eV for Cl, −0.71 eV for H and −1.10 eV for O), so, of the growths that its competing phases allow, the one that needs the least of those gases is taken, whether or not it is the best. Where the energy is below zero, the defect would form until it had moved the Fermi level. These energies put the crystal 284 meV per atom above its competing phases of other formulas, so it is taken as level with them, which narrows the chemical potentials' range or fixes them.", "At a charge of −1 the defect can capture a hole from the valence-band top, which frees 3.69 eV. Its luminescence isn't settled, since its levels aren't, so these numbers are only for information. The atoms then move, by 6.5 amu^½ Å in mass-weighted distance, and give 1.75 eV to phonons, so the emission peaks at 1.94 eV. Of that relaxation, 0.08 eV is the correction for the cell's size, mostly for the ions' polarisation beyond it. The motion and its forces are only those within the cell. By the forces that set off that motion, the phonons' mean energy is 146 meV, and so the Huang–Rhys factor is 12. That makes the band 1.19 eV wide at half its height in the cold, and 1.19 eV at 300 K. The two states' parabolas cross 0.54 eV up, which is the classical barrier to capture without light. Any error in HSE06's gap passes into these energies.", "At a charge of −1 at least one starting structure didn't settle, or rearranged the whole cell, and is left out.", "The remaining notes are on the crystal's structure and ground state.", "Its volume ends 5% smaller than in the measured structure from which it began. The calculation leaves out thermal and zero-point expansion."], "on_the_method": {"known_error": "This sort of defect wasn't checked systematically, but donors' levels deeper than 0.1 eV were 0.4 eV from measured ones on average, and anion vacancies' 0.6 eV; formation energies were 0.5 eV off for Schottky and Frenkel pairs, nearly all in halides, and a like calculation of neutral oxygen vacancies was 0.8 eV off."}}, "run_times": {"this_property": ["Our DFT code, r²SCAN single point, 2 runs (74 atoms): 9 s (12 k-points) and 27 s (48 k-points) on 16 vCPUs (AMD EPYC).", "Our DFT code, r²SCAN single point with band energies, 3 runs (74 atoms): from 15 s (30 k-points, bands at 4 k-points) to 23 s (12 k-points, bands at 22 k-points) on 16 vCPUs (AMD EPYC), summing to 61 s.", "Our DFT code, HSE06 single point with band energies (74 atoms, 8 k-points, bands at 2 k-points): 6.5 min on 32 vCPUs (Intel Xeon).", "Our DFT code, r²SCAN DFPT Γ-point phonons, permittivity and Born charges with their ground state (74 atoms, 12 k-points, further k-points of its own for the field's response): 3.3 min on 16 vCPUs (AMD EPYC).", "pydefect, finite-size charge corrections, 16 runs: 2 to 4 s each on 4 vCPUs, summing to 50 s.", "Its runs, timed or not, include those on the perfect crystal, and any on an element, but not those behind its hull of competing phases."]}}